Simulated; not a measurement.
{"formula": "Nb2B3", "space_group": "Cmcm", "property": "Raman spectrum", "method": {"name": "harmonic modes at Γ, from force constants by perturbation theory in r²SCAN", "program": "The DFT code, with our own scripts for the modes and their symmetries", "known_error": "In our tests on 8 metals, half of 23 measured Raman lines were met within 2.1%, but three were 13 to 15% off."}, "notes": ["The lines' areas aren't calculated.", "The k-points can move a metal's low modes far: in our tests a denser mesh raised one by half in one metal, and made a large imaginary one real in another."], "caution": "Some of these results are doubtful; see the notes after them.", "values": {"lines_allowed_by_symmetry": 15, "strongest_line_cm-1": null, "strongest_line_percent_of_area": null, "strongest_line_efficiency_1e-9_per_cm_per_sr": null, "total_efficiency_1e-9_per_cm_per_sr": null, "lines": [{"frequency_cm-1": 158, "symmetry": "B1g", "kinetic_energy_and_motion": "Nb 92%"}, {"frequency_cm-1": 165, "symmetry": "B3g", "kinetic_energy_and_motion": "Nb 92%"}, {"frequency_cm-1": 218, "symmetry": "B3g", "kinetic_energy_and_motion": "Nb 98%"}, {"frequency_cm-1": 222, "symmetry": "B1g", "kinetic_energy_and_motion": "Nb 97%"}, {"frequency_cm-1": 227, "symmetry": "Ag", "kinetic_energy_and_motion": "Nb 98%"}, {"frequency_cm-1": 270, "symmetry": "Ag", "kinetic_energy_and_motion": "Nb 99%"}, {"frequency_cm-1": 472, "symmetry": "B3g", "kinetic_energy_and_motion": "B 91%"}, {"frequency_cm-1": 503, "symmetry": "Ag", "kinetic_energy_and_motion": "B 98%"}, {"frequency_cm-1": 518, "symmetry": "B1g", "kinetic_energy_and_motion": "B 97%"}, {"frequency_cm-1": 543, "symmetry": "B1g", "kinetic_energy_and_motion": "B 94%"}, {"frequency_cm-1": 561, "symmetry": "B1g", "kinetic_energy_and_motion": "B 98%"}, {"frequency_cm-1": 660, "symmetry": "Ag", "kinetic_energy_and_motion": "B 100%; stretches B–B"}, {"frequency_cm-1": 695, "symmetry": "B3g", "kinetic_energy_and_motion": "B 99%; stretches B–B"}, {"frequency_cm-1": 761, "symmetry": "B3g", "kinetic_energy_and_motion": "B 100%; stretches B–B"}, {"frequency_cm-1": 780, "symmetry": "Ag", "kinetic_energy_and_motion": "B 100%; stretches B–B"}], "optical_modes_by_where_symmetry_allows_them": {"Raman": "5Ag + 5B1g + 5B3g", "infrared": "4B1u + 4B2u + 4B3u"}}, "structure": {"cell": {"a": 3.308, "b": 19.487, "c": 3.128}, "sites": [["Nb", "4c", 0, 0.0689, 0.25], ["Nb", "4c", 0, 0.7975, 0.25], ["B", "4c", 0, 0.3844, 0.25], ["B", "4c", 0, 0.477, 0.25], ["B", "4c", 0, 0.6652, 0.25]], "relaxed_in": "r²SCAN", "starting_structure": "a calculated one from the Materials Project"}, "ground_state": {"method": "r²SCAN", "program": "dft", "energy_above_hull_meV_per_atom": 0, "magnetic_order": "none"}, "notes_on_the_results": {"notes": ["In r²SCAN the crystal has no gap, so any laser would be in resonance.", "A separate calculation of its harmonic spectrum, by frozen waves, found no imaginary mode at its own wavevectors."]}, "run_times": {"this_property": ["r²SCAN DFPT Γ-point phonons with their ground state (10 atoms, 864 k-points): 8.7 min on 16 vCPUs (AMD EPYC)."]}}